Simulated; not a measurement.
{"formula": "CdCr2Se4", "space_group": "Fd-3m", "property": "sound speeds, the Debye temperature, and rough estimates of the thermal conductivity", "method": {"name": "Christoffel's equation for sound, starting from the crystal as relaxed in revPBE+D3", "program": "dft", "run_in": "revPBE+D3", "by_quantity": ["Debye temperature, longitudinal speed of sound, transverse speed of sound: revPBE+D3, from the elastic constants"], "in_general": "The elastic constants, from strained cells in the ground state's own method, give the speeds and the Debye temperature. Cahill's model gives the conductivity of a glass, and Slack's formula a rough one for the crystal, with no scattering calculated and the anharmonicity guessed from Poisson's ratio. In our test on 51 measured crystals, with r²SCAN's elastic constants, Slack's was typically off by a factor of 2.6, either way. The ground state's own program gives the stresses. Our own scripts fit the elastic constants to them, and apply the published formulas."}, "caution": "Some of these results are doubtful; see the notes after them.", "structure": {"origin_choice": 2, "cell": {"a": 10.637}, "sites": [["Cd", "8a", 0.125, 0.125, 0.125], ["Cr", "16d", 0.5, 0.5, 0.5], ["Se", "32e", 0.2646, 0.2646, 0.2646]], "relaxed_in": "revPBE+D3", "starting_structure": "a measured one from the Crystallography Open Database"}, "values": {"longitudinal_sound_speed_of_a_polycrystal_in_km/s": 4.27, "shear_sound_speed_of_a_polycrystal_in_km/s": 1.94, "Debye_mean_of_the_sound_speeds_in_km/s": 2.16, "highest_sound_speed_in_any_direction_in_km/s": 4.54, "lowest_sound_speed_in_any_direction_in_km/s": 1.44, "acoustic_impedance_of_a_polycrystal_in_MRayl": 25.1, "Debye_temperature_from_the_elastic_constants_in_K": 231, "least_lattice_thermal_conductivity_at_300_K_by_Cahill's_model_in_W/(m_K)": 0.55, "lattice_thermal_conductivity_at_300_K_by_Slack's_formula_in_W/(m_K)": 0.8}, "notes_on_the_results": {"notes": ["Sound, from the elastic constants by the DFT code's revPBE+D3: in a polycrystal 4.27 km/s lengthwise and 1.94 in shear, from a bulk modulus of 77.7 GPa, a shear modulus of 22.0 GPa and a density of 5.87 g/cm³. Its acoustic impedance is 25.1 MRayl.", "The three waves' speeds in km/s are 4.00, 2.36 and 2.36 along a. Over all directions they range from 1.44 to 4.54.", "Debye temperature: 231 K, from a mean speed of 2.16 km/s, which is over the single crystal's directions and weights the slowest waves most.", "Cahill's model gives 0.55 W/(m K) at 300 K for the conductivity that its lattice would have as a glass, which is roughly the least that it could have.", "Slack's formula gives 0.83 W/(m K) at 300 K, for 14 atoms in the primitive cell and a Grüneisen parameter of 2.31, which is only guessed from Poisson's ratio, 0.37. No scattering of phonons was calculated."], "on_the_method": {"caveats": ["D3's coefficients change steeply with this crystal's size, which may have given it a false cell, energy, modulus or magnetic order."]}}, "run_times": {"this_calculation": ["revPBE+D3 relaxation in a fixed cell for the elastic constants, 3 runs (14 atoms, 9×9×9 k-mesh, spin-polarised): from 11 s (1 step) to 3.9 min (4 steps) on 16 vCPUs, summing to 7.2 min."]}}